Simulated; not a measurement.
{"formula": "BaAgScF6", "space_group": "P-31c", "property": "relaxed structure and formation energy", "method": {"name": "r²SCAN", "program": "dft", "known_error": "On oxides and halides in our tests, it missed measured formation enthalpies by 0.07 eV per atom and volumes by 1% on average. Its competing phases and elements may have used one too. Put on one zero, their energies agreed within 0.13 meV per atom in nine of ten, but about one magnetic run in fifty ended in another state."}, "notes": ["A learned potential took the relaxation's first steps, and DFT finished it. No distortion of lower symmetry was looked for, except any that an order of spins or orbitals brings, so the crystal may be unstable against one.", "The hull is built from a list of measured and predicted phases of these elements, in the same method. Most of those were relaxed by a learned potential and then loosely by DFT, which in a few left the potential's cell as it was.", "In our tests the cohesive energies of 22 transition metals missed by 0.4 eV per atom on average, and a compound carries its elements' errors in proportion.", "Our list of phases has no other structure of this formula, so none was compared.", "r²SCAN puts Cu's and Ag's filled d levels too high, so such a compound's gap is typically 1 to 2 eV too narrow, and can close."], "values": {"formation_energy_eV_per_atom": -3.518, "energy_above_hull_meV_per_atom": 68, "cohesive_energy_eV_per_atom": 5.1, "band_gap_eV": 3.7, "gap_is_direct": true, "least_direct_gap_eV": 3.7, "density_g_per_cm3": 4.14, "volume_Å3_per_atom": 18.02, "magnetic_order": "none", "dimensions_of_bonding": 3, "is_polar": false, "nearest_neighbours_Å": {"Sc–F": 2.02, "Ag–F": 2.45, "Ba–F": 2.62}, "neighbours": {"Ag": "6 F at 2.45 Å [AgF₆ octahedron, angles 72 to 100°]", "Ba": "6 F at 2.62 Å [BaF₆ octahedron]", "Sc": "6 F at 2.02 Å [ScF₆ octahedron]", "F": "1 Sc at 2.02 Å, 1 Ag at 2.45 Å and 1 Ba at 2.62 Å"}, "shortest_distances_of_other_pairs_Å": {"Ag–Sc": 3.42}, "lowest_mixture_of_other_formulas": [{"formula": "Ba3Sc2F12", "space_group": "P4/mbm", "share_of_atoms": 0.63, "formation_energy_eV_per_atom": -4.279, "structure_is_by_analogy": true}, {"formula": "Ag2ScF5", "space_group": "Pnma", "share_of_atoms": 0.296, "formation_energy_eV_per_atom": -2.72, "structure_is_by_analogy": true}, {"formula": "AgF", "space_group": "P6_3/mmc", "share_of_atoms": 0.074, "formation_energy_eV_per_atom": -1.159, "structure_is_from": "our own calculations"}], "energy_above_that_mixture_meV_per_atom": 68}, "structure": {"cell": {"a": 5.916, "c": 10.698}, "sites": [["Ag", "2c", "1/3", "2/3", 0.25], ["Ba", "2b", 0, 0, 0], ["Sc", "2d", "2/3", "1/3", 0.25], ["F", "12i", 0.0542, 0.3837, 0.6423]], "relaxed_in": "r²SCAN", "before_relaxation": {"source": "a calculated one from the Alexandria database", "space_group": "P-31c", "cell": {"a": 5.999, "c": 10.832}, "sites": [["Ag", "2c", "1/3", "2/3", 0.25], ["Ba", "2b", 0, 0, 0], ["Sc", "2d", "2/3", "1/3", 0.25], ["F", "12i", 0.0564, 0.3838, 0.6422]]}}, "notes_on_the_results": {"notes": ["Through its 6 F, Ag shares edges with 3 Sc, and corners with 6 Ba. Through its 6 F, Ba shares corners with 6 Ag and 6 Sc. Through its 6 F, Sc shares edges with 3 Ag, and corners with 6 Ba.", "The formation energy is relative to fcc Ag, bcc Ba, hcp Sc (ferromagnetic in r²SCAN, unlike the real metal; the moments lower that metal by about 40 meV per Sc atom) and F₂ molecules.", "The AgF in the mixture lies 20 meV per atom below a measured form, which is in space group Fm-3m (COD 9008598).", "No moments survive from a start with parallel spins.", "The band gap is direct, at Γ."]}, "run_times": {"relaxation_and_ground_state": ["The learned potential PET-MAD, first guess at the structure, which DFT may not use (18 atoms): 11 s on 4 vCPUs (Intel Xeon).", "r²SCAN single point, 2 runs (18 atoms): 19 s (48 k-points, spin-polarised) and 19 s (150 k-points) on 4 vCPUs (AMD EPYC).", "r²SCAN relaxation (18 atoms, 48 k-points, 5 steps): 9 s on 16 vCPUs (AMD EPYC).", "r²SCAN single point with band energies (18 atoms, 48 k-points, bands at 38 k-points): 8 s on 16 vCPUs (AMD EPYC).", "r²SCAN single point with band energies (18 atoms, 48 k-points, bands at 3 k-points): 13 s on 4 vCPUs (AMD EPYC).", "Together these used 8.7 vCPU-minutes."]}}